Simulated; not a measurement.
{"formula": "CaZr4Ir5", "space_group": "P4/mmm", "property": "orbital make-up of the electronic states", "method": {"name": "r²SCAN, with Löwdin's projections of the states", "program": "our DFT code", "known_error": "In our tests on 61 crystals, our DFT code and VASP agreed within 0.05 eV on a centre and 1 point on a share nine times in ten, but another choice of orbitals often changes a share by 10 to 60% of itself, and typically moves a centre by 0.1 eV, or by 0.3 for an early metal's d and 0.7 for a metal's p."}, "notes": ["Our DFT code projects the states on free atoms' orbitals, made orthogonal by Löwdin's method, and our own script averages over energy, so counts and shares are approximate.", "A shell's centre is the mean energy of the middle 80% of its filled states, over all its element's atoms, and its marks are the means around their 10% and 90% points. Its count includes its share of the bonds, so a formally empty shell has one too.", "Energies are from the Fermi level, and states are counted down to −12 eV, or −17 for Zr 4d. A shell may have gaps between its marks, so its centre is a mean and needn't be a level. Weight in a distant band can pull a mark far out, and the centre too.", "Densities of states are of both spins, and are converged to about 5%, except beside narrow peaks and in dips. Those at the Fermi level are averaged over about 0.1 eV, so beside a steep edge they take in its tail.", "The rest of the states lies in shells that aren't named, such as most elements' outer s, or in no orbital, as between the atoms. Most metals' empty p shells aren't projected on, so their neighbours' counts and shares take in part of that weight.", "The empty d shell of Ca is projected on for the shares, and not for the counts.", "The d shell of Ca is wide enough to take in part of the neighbours' states, so its weight at the Fermi level can be too high.", "These states are calculated without spin–orbit coupling, which would split Ir 5d."], "values": {"filled_shells": {"Zr 4d": {"electrons_per_atom": 3.0, "centre_eV": -3.59, "lower_mark_eV": -5.5, "upper_mark_eV": -1.0}, "Ir 5d": {"electrons_per_atom": 8.1, "centre_eV": -3.24, "lower_mark_eV": -4.8, "upper_mark_eV": -1.5}}, "states_at_the_fermi_level_per_eV_per_atom": 0.65, "mean_states_per_eV_per_atom_in_ranges_from_the_fermi_level": {"−1.5 to 0 eV": 0.43, "−0.3 to 0 eV": 0.62, "0 to 0.3 eV": 0.72, "0 to 1.5 eV": 0.97}, "shares_at_the_fermi_level_percent": {"Ir 5d": 50, "Zr 4d": 33, "Ca 3d": 3, "the rest": 15}, "states_at_the_fermi_level_per_eV_per_atom_of_its_element": {"Ca 3d": 0.18, "Zr 4d": 0.53, "Ir 5d": 0.64}}, "structure": {"cell": {"a": 3.266, "c": 17.312}, "sites": [["Ca", "1a", 0, 0, 0], ["Zr", "2g", 0, 0, 0.2071], ["Zr", "2g", 0, 0, 0.4037], ["Ir", "1d", 0.5, 0.5, 0.5], ["Ir", "2h", 0.5, 0.5, 0.1237], ["Ir", "2h", 0.5, 0.5, 0.3096]], "relaxed_in": "r²SCAN", "starting_structure": "a calculated one from the Alexandria database"}, "ground_state": {"method": "r²SCAN", "program": "our DFT code", "energy_above_hull_meV_per_atom": 60, "magnetic_order": "none"}, "notes_on_the_results": {"notes": ["Within 1.5 eV of the Fermi level the density of states, per eV and atom and averaged over about 0.1 eV, is highest (1.13) at +1.15 eV. Within 1.5 eV of the Fermi level it is lowest (0.27) at −0.80 eV."]}, "run_times": {"this_property": ["Our DFT code, r²SCAN single point with density of states, 2 runs (10 atoms, 363 k-points, 1,600-point k-mesh for the density of states): 19 to 21 s each on 16 vCPUs (AMD EPYC).", "Of these, the runs added for the analysis of the shells (methods run: r²SCAN) used 5.6 vCPU-minutes.", "Of these, the runs added for the analysis of the Fermi level (methods run: r²SCAN) used 5.1 vCPU-minutes.", "A calculation may also rest on runs that weren't added for it."]}}